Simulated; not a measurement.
{"formula": "YPd2In", "space_group": "Fm-3m", "property": "vacancy", "of": {"defect": "In vacancy", "ends_as": "Pd on In's site beside a vacancy of Pd", "charge": 0}, "method": {"name": "r²SCAN supercell, relaxed in a fixed cell", "program": "dft", "known_error": "In 25 pure metals the vacancy's energy was 0.3 eV from the measured one on average and up to 1.1 eV off; no alloy or metallic compound was checked, and of magnetic compounds only two oxides, whose O vacancies were 0.3 and 0.9 eV too high."}, "notes": ["It is in a supercell of 48 atoms that repeats every 9.5 Å.", "In the compound the chemical potential of In is at most its element's, and wherever it is lower, the vacancy costs less by as much.", "The remaining notes are on the crystal's structure and ground state.", "A real form can lie above another if it is made at high pressure or temperature. DFT can also misrank two forms, as r²SCAN puts rutile above anatase, and hcp Co above bcc."], "caution": "Some of these results are doubtful; see the notes after them.", "values": {"formation_energy_with_its_atom_put_in_its_element_eV": 1.52, "the_same_with_no_atom_moved_eV": 2.84, "element_as": "tetragonal In (space group I4/mmm)", "change_of_net_moment_muB": 0.0}, "structure": {"cell": {"a": 6.751}, "sites": [["Y", "4a", 0, 0, 0], ["Pd", "8c", 0.25, 0.25, 0.25], ["In", "4b", 0.5, 0.5, 0.5]], "relaxed_in": "r²SCAN", "starting_structure": "a calculated one from the Materials Project"}, "ground_state": {"method": "r²SCAN", "program": "dft", "energy_above_hull_meV_per_atom": 10, "magnetic_order": "none"}, "notes_on_the_results": {"notes": ["The energy with no atom moved is rough, since it adds the gain by relaxing as found on the relaxation's coarser k-points.", "Relaxing moves the nearest atoms: 8 Pd by between 2.86 Å inwards and 0.27 Å outwards; 6 Y by 0.03 to 0.42 Å inwards. One Pd atom moves into the empty site and leaves its own, so the defect is an antisite beside a vacancy of Pd. The distances that shorten by 0.4 Å or more, to under 3.6 Å, are 2 Pd–Y from 5.60 to 3.05 Å, 1 Pd–Y from 5.60 to 3.33 Å, 3 Pd–Pd from 4.77 to 3.05 Å and 1 Pd–Pd from 5.85 to 3.09 Å.", "The final run's finer k-points raised the vacancy's energy by 0.19 eV, which is included. One Pd lies 7.4 Å away, about as far as the supercell reaches, yet its bond to one Pd, which is 5.6 Å from the defect, goes from 3.38 to 3.60 Å. So the distortion may be that of the defect and its copies together, and a lone one's may differ. A learned potential (PET-OMat) gave DFT its first guess. It also pushed the atoms around this vacancy to look for other minima, and the lowest that it reached in that way led DFT to the form that counts. Such a search can miss a still lower one. Also relaxed: the same site from its first guess, 0.90 eV higher (its largest move is Y's 0.70 Å and its shortest new contact is Pd–Pd at 2.81 Å). That comparison is only on the relaxation's coarser k-points.", "The remaining notes are on the crystal's structure and ground state.", "The crystal lies 10 meV per atom above another structure of this formula, one built by analogy in space group P6_3/mmc."]}, "run_times": {"this_property": ["The learned potential PET-OMat, relaxations of a supercell with a vacancy (47 atoms, 1 defect position): 33 s on 16 vCPUs (AMD EPYC).", "r²SCAN relaxation in a fixed cell, 4 runs (18 k-points): from 48 s (47 atoms, 7 steps) to 2.5 min (47 atoms, 8 steps) on 16 vCPUs (Intel Xeon), summing to 6.5 min.", "r²SCAN single point, 8 runs (47 atoms): from 20 s (18 k-points) to 8.3 min (144 k-points) on 16 vCPUs (Intel Xeon), summing to 15 min.", "r²SCAN single point, 2 runs (4 atoms): 5 s (6×6×6 k-mesh) and 7 s (12×12×12 k-mesh) on 4 vCPUs (Intel Xeon).", "Together these used 5.9 vCPU-hours.", "Its runs, timed or not, include those on the perfect crystal, but not any shared ones behind its element's energy."]}}